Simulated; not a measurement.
{"formula": "CoNiPt", "space_group": "Imm2", "property": "plasma frequency and Fermi velocity", "method": {"name": "r²SCAN", "program": "The DFT code and BoltzTraP2 26.3.1", "known_error": "In our tests on 28 metals, its plasma frequencies missed the measured ones by 13% in the median and were mostly too high, most of all in the magnets Fe and FeSn, at 1.7 and 2.6 times the measured."}, "notes": ["BoltzTraP2 interpolated the bands from 903 irreducible k-points. The sums over the Fermi surface are at 300 K, without spin–orbit coupling. The plasma frequency is Drude's, unscreened. All electrons are taken to have one mean free path λ, which isn't calculated. Correlations that make electrons heavier are left out.", "These are the figures of the magnetic order that is given, and can change much with that order.", "The remaining notes are on the crystal's structure and ground state.", "r²SCAN puts the magnetic metals Cr, Fe and Co too low in energy beside many of their compounds, so one that has been made can seem unstable, most of all where that element is among its competing phases.", "r²SCAN can give a metal moments that are too large, or that the real one lacks, and can choose the wrong order."], "values": {"plasma_frequency_eV": 6.05, "rms_fermi_velocity_1e5_m_per_s": 5.06, "resistivity_times_mean_free_path_1e-16_ohm_m2": 8.39, "lowest_plasma_frequency_eV": 5.42, "highest_plasma_frequency_eV": 6.95, "resistivity_times_mean_free_path_along_best_axis_1e-16_ohm_m2": 5.58, "resistivity_times_mean_free_path_along_worst_axis_1e-16_ohm_m2": 11.9, "spin_polarisation_of_current_percent": 47}, "structure": {"cell": {"a": 2.632, "b": 3.611, "c": 7.828}, "sites": [["Co", "2a", 0, 0, 0], ["Ni", "2a", 0, 0, 0.344], ["Pt", "2a", 0, 0, 0.6718]], "relaxed_in": "r²SCAN", "starting_structure": "a calculated one from the Alexandria database"}, "ground_state": {"method": "r²SCAN", "program": "dft", "energy_above_hull_meV_per_atom": 25, "magnetic_order": "ferromagnetic"}, "notes_on_the_results": {"notes": ["The plasma frequency is 6.95 eV along a, 5.67 along c and 5.42 along b, with a root mean square of 6.05.", "The resistivity times λ is 5.58 × 10⁻¹⁶ Ω m² along a, 10.6 along c and 11.9 along b, with a harmonic mean of 8.39.", "The mean plasma frequency is 5.18 eV for the majority spin and 3.12 eV for the minority spin, which add in squares. In these sums the two spins have 0.14 and 0.54 states per eV and atom, with root-mean-square velocities of 9.51 and 2.94 × 10⁵ m/s. With one relaxation time, the current's spin polarisation is 47%, in favour of the majority spin."]}, "run_times": {"this_property": ["r²SCAN single point with band energies, 3 runs (3 atoms, 6,000 k-points, spin-polarised): from 19 s (bands at 322 k-points) to 33 s (bands at 903 k-points) on 16 vCPUs (AMD EPYC), summing to 78 s.", "BoltzTraP2, band interpolation and Boltzmann transport, 2 runs (3 atoms, 11 bands): 20 s (322 irreducible k-points) and 23 s (903 irreducible k-points) on 4 vCPUs (AMD EPYC).", "Together these used 24 vCPU-minutes."]}}